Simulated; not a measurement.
{"material": "amorphous SiO₂/largely crystalline HfO₂ with an oxide layer of 75% Pb and 25% Sm", "family": "dipole layers between amorphous silica and largely crystalline hafnia", "design": {"dopant": "Pb", "codopant": "Sm", "share": 25}, "added_cations_1e14_per_cm2": {"Pb": 5.44, "Sm": 1.81}, "method": "Learned potentials made this structure. NEP89 quenched the two films, and PET-MAD relaxed them, and then, with every mass set to 25 u, melted the middle of the stack at 5000 K, held it at 3200 K for 4.5 ps, cooled it to 1400 K in 9 ps and then to 100 K, and relaxed it. r²SCAN in our DFT code at 500 eV (PAW, Γ point, dipole correction) then relaxed it for up to 12 steps, towards 0.12 eV/Å. Atoms tagged 0 stayed where the potentials put them, and those tagged 2 moved as one body. The undoped stacks' and crystalline oxides' values were calculated beforehand in our DFT code, with the same PAW files. A threshold shift is the vacuum step of a blank, which is the same stack with a layer of HfO₂, less this stack's. The learned potential is poor for open 4f shells, so it melted Y in place of Sm, and only the DFT relaxation tells the two apart. There Sm is trivalent, with its 4f electrons held in the core, so their levels are left out of the gap.", "check_against_measurements": "This method missed its check: for six elements, differences between mean shifts were 0.32 V off, where 0.25 was allowed and predicting no change gives 0.44. That supports a large change's direction, and not its size. The other quantities are unchecked. No measured shift was compared for Pb. No measured shift was compared for Sm.", "limits": "There is no silicon channel, gate metal or fixed charge, and the layer was put at the interface by hand. The potentials have no explicit long-range electrostatics. PET-MAD's energies favour large dipoles more than r²SCAN's do, so it probably exaggerates differences between layers. The slab's free faces can set its gap. The melt's height is fixed by an assumed volume for each oxide, which the added thickness mostly repeats.", "note": "This is one small glass. Its step scatters from glass to glass by 0.6 to 1.2 V, depending on the layer, so only the mean of many is a prediction. A state's shares are as our DFT code divides it among the atoms, and another division would give other shares.", "caution": "Some of these results are doubtful; see the notes after them.", "zero_of_the_shifts": "The blank only adds HfO₂ to HfO₂, which should shift nothing, yet its vacuum step lies 0.26 ± 0.05 V from that of the stack with no layer, for an unknown cause. So the zero of these shifts is unsure by about that much, and those from the blank were mostly more negative than the measured ones.", "threshold_shift_of_all_cells_V": {"mean": -0.701, "standard_error": 0.072, "cells": 126, "mean_from_the_stack_with_no_layer": -0.436}, "r2SCAN": {"vacuum_step_hafnia_less_silica_eV": -1.638, "slab_gap_eV": 3.155, "highest_filled_state_shares": {"O": 0.7, "Si": 0.02, "Hf": 0.01, "Sm": 0.01, "Pb": 0.26}, "lowest_empty_state_shares": {"O": 0.34, "Si": 0.01, "Hf": 0.02, "Sm": 0.01, "Pb": 0.61}, "threshold_shift_V": 0.687, "largest_force_left_eV_per_angstrom": 0.452, "dopants": {"Pb": {"effective_coordination_number": 3.09, "oxygen_bond_angstrom": 2.294, "share_of_its_oxygens_on_Si": 0.35, "share_of_its_oxygens_on_Hf": 0.53}, "Sm": {"effective_coordination_number": 5.32, "oxygen_bond_angstrom": 2.357, "share_of_its_oxygens_on_Si": 0.4, "share_of_its_oxygens_on_Hf": 0.4}}, "Si_O_Si_bridges": 45, "oxygens_on_one_Si": 6, "O_O_bonds": 0}, "structure_from_the_learned_potentials": {"cell_angstrom": [10.5, 10.5, 30.0], "elements": "O O O O Si O O Si O O O Si O O Si O O Si O O O O O O O O O O Si O Si O Si O O Si O Si O O O O Si O Si O O Si O O Si Si Si O O Si O O O O O Si Si O Si Si O Si Si Si O O O O O O O O O O Hf Hf Hf Hf Hf O Hf O O Hf Hf O O O O O O O O Hf O O O Hf Hf O Hf O O Hf Hf O Hf O O Hf O O O O O O Hf O O Hf Hf Hf O O Hf Hf Hf O Hf O O O O O O O O O Sm Pb O O Sm O O Pb Pb O Pb Pb O O O O Pb", "tags": "01000010101100001000110010110110011101110110101010101000111111100011011021212121222121112212122222112212122111122221211112211211211122221111122111111111111111111", "positions_angstrom": [[1.927, 1.31, 7.833], [7.101, 1.002, 11.22], [3.949, 4.829, 6.061], [0.362, 1.265, 5.712], [1.901, 1.433, 6.2], [4.692, 8.739, 5.577], [6.936, 6.541, 12.131], [2.369, 4.428, 6.191], [1.495, 1.068, 12.093], [0.579, 6.617, 7.635], [0.141, 5.972, 12.167], [5.953, 7.798, 12.66], [9.398, 4.539, 7.412], [5.057, 4.369, 8.262], [8.849, 8.543, 6.257], [2.846, 0.21, 5.685], [0.741, 9.178, 12.429], [0.757, 1.27, 8.949], [10.086, 7.746, 5.536], [2.122, 8.178, 6.056], [8.711, 10.262, 12.893], [8.738, 9.148, 16.273], [7.41, 8.107, 5.624], [7.438, 3.297, 8.638], [5.284, 2.479, 9.979], [5.612, 6.641, 6.871], [4.62, 7.925, 9.708], [2.274, 6.891, 10.758], [5.364, 5.053, 6.831], [0.194, 3.35, 12.285], [4.061, 2.656, 12.858], [6.166, 9.104, 7.695], [8.04, 3.655, 7.161], [3.335, 2.374, 14.257], [0.396, 5.217, 9.749], [8.888, 8.1, 9.44], [9.86, 1.13, 8.144], [1.49, 10.069, 11.336], [2.88, 3.263, 11.81], [0.972, 2.515, 9.959], [2.357, 2.89, 5.638], [8.403, 9.427, 10.235], [7.433, 5.778, 10.772], [6.804, 4.389, 6.35], [1.432, 2.619, 11.518], [1.598, 4.3, 7.647], [2.951, 9.416, 11.07], [5.981, 8.136, 6.388], [4.607, 1.255, 12.13], [1.528, 5.65, 5.437], [5.529, 1.134, 10.807], [9.491, 1.085, 6.557], [6.027, 3.71, 9.332], [8.904, 10.156, 6.106], [3.611, 9.394, 7.883], [0.962, 7.053, 6.118], [5.34, 3.633, 13.054], [10.311, 7.715, 10.113], [7.829, 6.89, 9.698], [0.863, 10.428, 9.877], [6.175, 4.891, 10.406], [7.794, 10.075, 11.596], [3.53, 7.911, 10.927], [8.875, 8.168, 7.831], [4.966, 9.235, 8.774], [0.256, 5.11, 8.15], [4.415, 7.504, 12.242], [9.681, 4.626, 12.27], [3.306, 9.262, 6.284], [0.698, 6.506, 10.717], [5.215, 10.458, 9.761], [8.444, 2.309, 6.337], [2.581, 6.558, 24.501], [5.145, 5.113, 15.709], [2.577, 1.309, 24.504], [10.079, 7.437, 20.118], [6.079, 8.999, 24.56], [0.186, 1.529, 18.445], [4.326, 1.349, 22.55], [5.934, 7.861, 20.376], [9.58, 5.187, 23.03], [4.33, 2.602, 24.134], [0.83, 7.851, 24.132], [7.867, 0.433, 20.25], [7.828, 7.852, 24.131], [2.701, 2.324, 20.117], [10.31, 5.526, 19.084], [2.419, 10.41, 20.914], [7.828, 1.351, 22.549], [0.83, 2.601, 24.132], [0.65, 1.944, 20.31], [2.58, 8.999, 24.563], [9.005, 2.439, 15.802], [0.831, 4.073, 22.744], [0.825, 1.35, 22.548], [2.58, 3.75, 24.561], [9.578, 6.556, 24.502], [7.827, 6.601, 22.547], [6.211, 5.345, 20.896], [0.966, 8.927, 20.378], [6.078, 6.558, 24.502], [9.58, 3.747, 24.555], [2.967, 5.259, 20.941], [2.582, 10.437, 23.035], [9.01, 2.311, 17.78], [6.079, 1.309, 24.504], [6.079, 5.188, 23.031], [5.976, 1.902, 15.994], [8.706, 4.544, 13.544], [2.882, 4.209, 19.266], [4.23, 0.95, 20.394], [7.829, 9.324, 22.744], [6.079, 10.438, 23.034], [9.58, 8.996, 24.555], [6.08, 3.749, 24.558], [7.766, 7.169, 20.463], [4.327, 6.599, 22.545], [0.595, 9.284, 18.49], [7.025, 3.712, 18.294], [0.775, 3.899, 19.926], [8.15, 9.078, 19.581], [4.329, 4.072, 22.744], [4.329, 7.85, 24.132], [5.713, 2.479, 20.16], [8.001, 6.699, 18.525], [7.83, 2.602, 24.132], [7.312, 3.749, 20.303], [9.299, 8.416, 17.986], [4.329, 9.322, 22.745], [9.519, 4.237, 17.834], [5.604, 2.041, 17.86], [4.276, 6.823, 20.424], [9.581, 10.437, 23.032], [0.833, 9.324, 22.745], [2.58, 5.187, 23.032], [7.829, 4.074, 22.743], [6.049, 0.02, 20.979], [2.623, 7.882, 19.858], [3.986, 3.278, 17.765], [4.423, 5.809, 18.73], [8.903, 5.186, 20.639], [9.58, 1.305, 24.504], [0.828, 6.598, 22.547], [7.512, 1.02, 18.355], [6.49, 5.186, 14.057], [8.574, 7.743, 14.641], [7.859, 5.806, 15.761], [10.418, 6.882, 17.357], [6.324, 5.615, 17.442], [6.503, 9.154, 12.028], [1.737, 5.443, 18.22], [0.125, 0.08, 14.001], [2.184, 7.532, 17.53], [8.644, 4.75, 11.026], [7.309, 1.772, 14.361], [3.213, 4.037, 15.719], [6.222, 7.574, 14.223], [4.556, 0.512, 18.541], [9.893, 0.033, 20.902], [8.855, 2.382, 20.17], [9.887, 4.699, 15.627]]}, "structure_after_r2SCAN": {"cell_angstrom": [10.5, 10.5, 30.0], "elements": "O O O O Si O O Si O O O Si O O Si O O Si O O O O O O O O O O Si O Si O Si O O Si O Si O O O O Si O Si O O Si O O Si Si Si O O Si O O O O O Si Si O Si Si O Si Si Si O O O O O O O O O O Hf Hf Hf Hf Hf O Hf O O Hf Hf O O O O O O O O Hf O O O Hf Hf O Hf O O Hf Hf O Hf O O Hf O O O O O O Hf O O Hf Hf Hf O O Hf Hf Hf O Hf O O O O O O O O O Sm Pb O O Sm O O Pb Pb O Pb Pb O O O O Pb", "tags": "01000010101100001000110010110110011101110110101010101000111111100011011021212121222121112212122222112212122111122221211112211211211122221111122111111111111111111", "positions_angstrom": [[1.927, 1.31, 7.833], [7.084, 0.961, 11.249], [3.949, 4.829, 6.061], [0.362, 1.265, 5.712], [1.901, 1.433, 6.2], [4.692, 8.739, 5.577], [6.881, 6.491, 12.248], [2.369, 4.428, 6.191], [1.357, 0.988, 12.084], [0.579, 6.617, 7.635], [0.183, 5.962, 12.2], [5.912, 7.745, 12.746], [9.398, 4.539, 7.412], [5.057, 4.369, 8.262], [8.849, 8.543, 6.257], [2.846, 0.21, 5.685], [0.724, 9.065, 12.328], [0.757, 1.27, 8.949], [10.086, 7.746, 5.536], [2.122, 8.178, 6.056], [8.723, 10.281, 12.91], [7.813, 9.063, 16.908], [7.41, 8.107, 5.624], [7.438, 3.297, 8.638], [5.304, 2.481, 9.991], [5.612, 6.641, 6.871], [4.626, 7.922, 9.708], [2.276, 6.862, 10.737], [5.364, 5.053, 6.831], [0.134, 3.33, 12.391], [3.966, 2.474, 12.868], [6.166, 9.104, 7.695], [8.04, 3.655, 7.161], [3.24, 1.957, 14.2], [0.356, 5.206, 9.752], [8.879, 8.07, 9.46], [9.86, 1.13, 8.144], [1.465, 10.009, 11.274], [2.786, 3.153, 11.88], [0.903, 2.489, 10.001], [2.357, 2.89, 5.638], [8.364, 9.373, 10.282], [7.431, 5.753, 10.896], [6.804, 4.389, 6.35], [1.32, 2.57, 11.577], [1.598, 4.3, 7.647], [2.947, 9.399, 11.045], [5.981, 8.136, 6.388], [4.544, 1.159, 12.054], [1.528, 5.65, 5.437], [5.537, 1.12, 10.796], [9.491, 1.085, 6.557], [6.033, 3.72, 9.342], [8.904, 10.156, 6.106], [3.611, 9.394, 7.883], [0.962, 7.053, 6.118], [5.166, 3.492, 13.193], [10.322, 7.696, 10.1], [7.867, 6.83, 9.788], [0.879, 10.393, 9.814], [6.192, 4.877, 10.437], [7.769, 10.044, 11.653], [3.528, 7.89, 10.92], [8.875, 8.168, 7.831], [4.966, 9.235, 8.774], [0.256, 5.11, 8.15], [4.387, 7.498, 12.255], [9.69, 4.67, 12.486], [3.306, 9.262, 6.284], [0.69, 6.481, 10.731], [5.24, 10.461, 9.731], [8.444, 2.309, 6.337], [2.06, 6.554, 25.115], [4.871, 4.827, 15.949], [2.056, 1.304, 25.118], [9.531, 7.428, 20.708], [5.558, 8.994, 25.173], [-0.128, 1.555, 19.128], [3.805, 1.344, 23.163], [5.407, 7.862, 21.192], [9.058, 5.183, 23.643], [3.808, 2.597, 24.747], [0.309, 7.846, 24.745], [7.334, 0.437, 20.896], [7.307, 7.847, 24.745], [2.37, 2.458, 20.734], [9.871, 5.526, 19.698], [1.826, 10.556, 21.481], [7.307, 1.347, 23.162], [0.308, 2.596, 24.746], [0.319, 1.979, 20.972], [2.059, 8.994, 25.177], [8.451, 2.247, 16.537], [0.31, 4.068, 23.357], [0.304, 1.345, 23.161], [2.058, 3.745, 25.175], [9.057, 6.551, 25.115], [7.305, 6.596, 23.16], [5.756, 5.292, 21.489], [0.312, 8.989, 20.937], [5.556, 6.553, 25.115], [9.058, 3.742, 25.168], [2.502, 5.315, 21.52], [2.06, 10.433, 23.648], [8.663, 2.337, 18.513], [5.558, 1.304, 25.118], [5.558, 5.183, 23.644], [5.31, 1.966, 16.632], [8.818, 4.704, 13.836], [2.485, 4.334, 19.826], [3.73, 0.96, 21.029], [7.308, 9.319, 23.357], [5.558, 10.433, 23.647], [9.059, 8.991, 25.168], [5.559, 3.745, 25.172], [7.197, 7.127, 21.078], [3.806, 6.594, 23.158], [-0.1, 9.284, 19.055], [6.771, 3.621, 18.95], [0.379, 3.929, 20.52], [7.571, 9.056, 20.233], [3.808, 4.067, 23.358], [3.808, 7.845, 24.745], [5.465, 2.33, 20.835], [7.381, 6.659, 19.131], [7.308, 2.597, 24.746], [6.938, 3.737, 20.978], [8.595, 8.357, 18.567], [3.808, 9.317, 23.358], [9.172, 4.247, 18.392], [5.294, 2.038, 18.612], [3.692, 6.961, 21.04], [9.06, 10.432, 23.645], [0.312, 9.319, 23.359], [2.058, 5.182, 23.645], [7.308, 4.069, 23.356], [5.509, -0.036, 21.604], [2.048, 8.022, 20.482], [3.989, 3.566, 18.63], [3.88, 6.082, 19.298], [8.482, 5.158, 21.285], [9.058, 1.3, 25.118], [0.307, 6.594, 23.161], [7.137, 0.956, 18.937], [6.329, 5.025, 14.281], [8.187, 7.741, 15.196], [7.534, 5.759, 16.184], [9.83, 6.901, 17.922], [5.693, 5.417, 17.93], [6.519, 9.102, 12.168], [1.262, 5.535, 18.8], [0.138, -0.075, 13.9], [1.601, 7.645, 18.12], [8.604, 4.725, 11.272], [7.006, 0.877, 15.572], [3.343, 3.176, 16.014], [6.044, 7.5, 14.338], [4.064, 0.607, 19.16], [9.35, -0.015, 21.533], [8.471, 2.343, 20.806], [9.546, 4.762, 16.19]]}, "notes_on_the_results": {"known_limit": "Where our DFT code holds a lanthanide's 4f shell in the core, it uses pslibrary's PAW files with an added f projector. That projector was set by agreement with VASP, so a repeat in VASP isn't wholly independent. "}, "run_times": ["melt and quench of 2 cells with the learned potential PET-MAD, 64 runs (161 atoms): 2,015 to 6,331 s each on 4 vCPUs (AMD EPYC, Intel Xeon).", "r²SCAN relaxation in our DFT code, 127 runs (161 atoms): 126 to 974 s each on 16 vCPUs (AMD EPYC, Intel Xeon).", "HSE06 single point in our DFT code, 4 runs (161 atoms): 677 to 1,255 s each on 16 vCPUs (AMD EPYC, Intel Xeon)."]}